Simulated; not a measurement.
{"series": "TaF2* → TaF* + F*, on the clean faces of conductors", "what_changes": "the face", "about": "These values are gathered from the members' own records, and the series may have further members that aren't given here. A pair of members is compared in the methods that have both. The methods disagree on it if two put it in opposite orders, each by more than any stated margin, and it's otherwise too close to tell if one is within that margin. Signs are counted likewise. A percentage is null where the mean size is within the margin. Agreement between methods doesn't show that they're right.", "quantities": [{"quantity": "the reaction's energy, in eV", "methods_and_checks": ["Plane-wave PAW DFT. rev-vdW-DF2 made the structures and vibrations, from starts that learned potentials proposed, and r²SCAN+rVV10, optB88-vdW and RPBE are single points on those structures. optB88-vdW is close kin to rev-vdW-DF2, so their agreement shows little, and RPBE has no dispersion, so it binds large fragments too weakly. A star marks what is adsorbed. Each fragment is alone in its cell on a clean face, where a film that grows is crowded and rough. Energies are electronic, with no zero-point energy unless they say so. Against 9 binding energies of H, O and small molecules on Ru, Rh and Ir, derived from measurements, the mean absolute error was 0.33 eV (29% of the mean size) in rev-vdW-DF2, 0.49 (43%) in r²SCAN+rVV10, 0.33 (29%) in optB88-vdW and 0.29 (25%) in RPBE. In rev-vdW-DF2, all of them were too strong. RPBE's error is mostly that of NH₃ and two alkanes, which it binds too weakly or not at all. In rev-vdW-DF2, 7 differences between them of over 0.2 eV (0.61 on average) were 25% off, and 100% had the right sign. So rev-vdW-DF2 missed our pass mark (0.2 eV and 25%, with differences under 50% off and 85% right in sign). Trends between faces are barely tested. No measured case had a halogen, a precursor or a large ligand, or was on Mo or a compound. In all 26 whole reactions that were checked against tabulated enthalpies (of metal halides, carbonyls and RuO₄), all four methods put the way from the gaseous precursor to the film too far uphill, by a mean 1.6 to 1.9 eV a molecule (47% to 57% of the mean size). Their spread doesn't show this error, and how it's shared among the steps is unknown."], "members": [{"member": "Al₃Ta(110)", "rev-vdW-DF2": 0.22, "r²SCAN+rVV10": 0.25, "optB88-vdW": 0.19, "RPBE": 0.18}, {"member": "TaSi₂(10-12)", "rev-vdW-DF2": -0.11, "r²SCAN+rVV10": -0.11, "optB88-vdW": -0.11, "RPBE": -0.18}, {"member": "ε-TaN(10-11)", "rev-vdW-DF2": -0.15, "r²SCAN+rVV10": -0.09, "optB88-vdW": -0.17, "RPBE": -0.27}], "agreement": {"margin": 0.05, "all methods but RPBE": {"on_each_member's_sign": {"agree": 3, "disagree": 0}, "on_each_pair's_order": {"agree": 2, "disagree": 0, "too_close_to_tell": 1}}, "all methods": {"on_each_member's_sign": {"agree": 3, "disagree": 0}, "on_each_pair's_order": {"agree": 2, "disagree": 0, "too_close_to_tell": 1}}, "r²SCAN+rVV10 against rev-vdW-DF2": {"on_each_member's_sign": {"agree": 3, "disagree": 0}, "on_each_pair's_order": {"agree": 2, "disagree": 0, "too_close_to_tell": 1}, "mean_difference": 0.03, "mean_absolute_difference_as_percent_of_the_mean_size": 18.8, "mean_absolute_difference_in_changes_between_members_as_percent_of_their_mean_size": 16.2}, "optB88-vdW against rev-vdW-DF2": {"on_each_member's_sign": {"agree": 3, "disagree": 0}, "on_each_pair's_order": {"agree": 2, "disagree": 0, "too_close_to_tell": 1}, "mean_difference": -0.0167, "mean_absolute_difference_as_percent_of_the_mean_size": 10.4, "mean_absolute_difference_in_changes_between_members_as_percent_of_their_mean_size": 8.1}, "RPBE against rev-vdW-DF2": {"on_each_member's_sign": {"agree": 3, "disagree": 0}, "on_each_pair's_order": {"agree": 2, "disagree": 0, "too_close_to_tell": 1}, "mean_difference": -0.0767, "mean_absolute_difference_as_percent_of_the_mean_size": 47.9, "mean_absolute_difference_in_changes_between_members_as_percent_of_their_mean_size": 21.6}}}, {"quantity": "the barrier, as the rise from the reactants to the highest of them, the top and the products, in eV", "methods_and_checks": ["Plane-wave PAW DFT. rev-vdW-DF2 made the structures and vibrations, from starts that learned potentials proposed, and r²SCAN+rVV10, optB88-vdW and RPBE are single points on those structures. optB88-vdW is close kin to rev-vdW-DF2, so their agreement shows little, and RPBE has no dispersion, so it binds large fragments too weakly. A star marks what is adsorbed. Each fragment is alone in its cell on a clean face, where a film that grows is crowded and rough. Energies are electronic, with no zero-point energy unless they say so. Against 15 barriers of small molecules on Ru, Rh, Ir and NiAl, derived from measurements (three are those of functionals that match molecular beams, one of them RPBE), the mean absolute error was 0.41 eV (46% of the mean size) in rev-vdW-DF2, 0.50 (55%) in r²SCAN+rVV10, 0.35 (39%) in optB88-vdW and 0.16 (18%) in RPBE. On average rev-vdW-DF2 put the 7 from the gas 0.56 eV (77%) too low, the 5 splittings on the surface 0.29 eV (31%) too low and the 3 recombinations 0.28 eV (22%) too high. In rev-vdW-DF2, 29 differences between them of over 0.2 eV (0.87 on average) were 58% off, and 86% had the right sign. So rev-vdW-DF2 missed our pass mark (0.2 eV and 25%, with differences under 50% off and 85% right in sign). RPBE met it. Trends between faces are barely tested. No measured case had a halogen, a precursor or a large ligand, or was on Mo or a silicide. In all 26 whole reactions that were checked against tabulated enthalpies (of metal halides, carbonyls and RuO₄), all four methods put the way from the gaseous precursor to the film too far uphill, by a mean 1.6 to 1.9 eV a molecule (47% to 57% of the mean size). Their spread doesn't show this error, and how it's shared among the steps is unknown."], "members": [{"member": "Al₃Ta(110)", "rev-vdW-DF2": 0.65, "r²SCAN+rVV10": 0.79, "optB88-vdW": 0.61, "RPBE": 0.77}, {"member": "TaSi₂(10-12)", "rev-vdW-DF2": 0.17, "r²SCAN+rVV10": 0.22, "optB88-vdW": 0.19, "RPBE": 0.21}, {"member": "ε-TaN(10-11)", "rev-vdW-DF2": 0.66, "r²SCAN+rVV10": 0.66, "optB88-vdW": 0.64, "RPBE": 0.59}], "agreement": {"margin": 0.05, "all methods but RPBE": {"on_each_member's_sign": {"agree": 3, "disagree": 0}, "on_each_pair's_order": {"agree": 2, "disagree": 0, "too_close_to_tell": 1}}, "all methods": {"on_each_member's_sign": {"agree": 3, "disagree": 0}, "on_each_pair's_order": {"agree": 2, "disagree": 0, "too_close_to_tell": 1}}, "r²SCAN+rVV10 against rev-vdW-DF2": {"on_each_member's_sign": {"agree": 3, "disagree": 0}, "on_each_pair's_order": {"agree": 2, "disagree": 0, "too_close_to_tell": 1}, "mean_difference": 0.0633, "mean_absolute_difference_as_percent_of_the_mean_size": 12.8, "mean_absolute_difference_in_changes_between_members_as_percent_of_their_mean_size": 28.6}, "optB88-vdW against rev-vdW-DF2": {"on_each_member's_sign": {"agree": 3, "disagree": 0}, "on_each_pair's_order": {"agree": 2, "disagree": 0, "too_close_to_tell": 1}, "mean_difference": -0.0133, "mean_absolute_difference_as_percent_of_the_mean_size": 5.4, "mean_absolute_difference_in_changes_between_members_as_percent_of_their_mean_size": 12.2}, "RPBE against rev-vdW-DF2": {"on_each_member's_sign": {"agree": 3, "disagree": 0}, "on_each_pair's_order": {"agree": 2, "disagree": 0, "too_close_to_tell": 1}, "mean_difference": 0.03, "mean_absolute_difference_as_percent_of_the_mean_size": 15.5, "mean_absolute_difference_in_changes_between_members_as_percent_of_their_mean_size": 38.8}}}]}